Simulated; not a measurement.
{"formula": "Ca2PaPuO8", "space_group": "Cmmm", "property": "refractive index and optical absorption", "method": {"name": "r²SCAN by independent particles, moved to HSE06's gap, without excitons, local fields, phonons or spin–orbit coupling", "program": "dft", "known_error": "We have no test on magnets, and in our tests on 54 other crystals with direct gaps over 1.2 eV, it missed the refractive index measured below the gap by 3% on average."}, "notes": ["Spin–orbit coupling, which is left out, splits a partly filled f shell, and may change the gap and this spectrum markedly.", "The onsets share the error of HSE06's gap. We have no test on such magnets, and in our tests on four magnetic dioxides of actinides HSE06 missed the measured gap by 0.3 eV on average.", "The remaining notes are on the crystal's structure and ground state.", "Few compounds of Pa have been made, so a missing competing phase is likelier than usual.", "A partly filled 5f shell has several states in r²SCAN, and a calculation can end in one that is up to 0.1 eV per atom above the lowest, with another gap and another ranking of the magnetic orders.", "r²SCAN puts the filled 5f levels of plutonium too high and the empty ones too low, so the real gap may be much wider than r²SCAN's, as it was by 1.5 to 2 eV in our tests of three dioxides.", "With spin–orbit coupling a gap in r²SCAN is usually too narrow, so it needn't be nearer the real one than the gap without.", "r²SCAN can choose the wrong magnetic order, or give one to a crystal that really has none."], "caution": "The crystal's structure or ground state is in some doubt; see the notes after the results.", "structure": {"cell": {"a": 6.939, "b": 7.251, "c": 7.083}, "sites": [["Ca", "4k", 0, 0, 0.2498], ["Pa", "2b", 0.5, 0, 0], ["Pu", "2c", 0.5, 0, 0.5], ["O", "4g", 0.2113, 0, 0], ["O", "4h", 0.2279, 0, 0.5], ["O", "8n", 0, 0.3225, 0.2713]], "relaxed_in": "r²SCAN", "starting_structure": "a calculated one from the Alexandria database"}, "values": {"refractive_index_at_long_wavelengths": 2.11, "electronic_permittivity": 4.46, "refractive_index_at_589_nm": 2.22, "refractive_index_at_589_nm_by_polarisation": {"along a": 2.23, "along b": 2.02, "along c": 2.41}, "birefringence_at_long_wavelengths": 0.314, "birefringence_at_589_nm": 0.39, "abbe_number": null, "onset_of_direct_absorption_at_1_per_μm_eV": 2.73, "onset_above_band_gap_eV": 0.24, "onset_of_direct_absorption_at_10_per_μm_eV": 3.24, "direct_absorption_at_589_nm_per_μm": 0, "efficiency_of_an_ideal_solar_cell_0.5_μm_thick_by_direct_absorption_percent": 6.7}, "ground_state": {"method": "r²SCAN", "program": "dft", "energy_above_hull_meV_per_atom": 68, "magnetic_order": "ferromagnetic", "kind_of_order_is_decided_in_this_method": false}, "notes_on_the_results": {"notes": ["Every transition is moved up by 1.12 eV, which makes the least direct gap 2.48 eV, as in HSE06. That is also its band gap.", "The transition across r²SCAN's least direct gap, at Γ, is forbidden or nearly so: its Kane energy 2|p|²/m is under 0.01 eV. The first transition at that point whose mean Kane energy is 1 eV or more lies 2.72 eV higher.", "Some polarisation reaches 1 per μm at 2.70 eV, and at 3.02 eV all of them do, a spread of 0.32 eV. By axis, it is first reached at 2.71 eV along a, 2.70 eV along b and 3.00 eV along c. In between, the strongest absorption falls back to 1.7 per μm, at 3.01 eV.", "Up to 9 eV, the mean ε₂, smoothed by 0.1 eV, has peaks of 2.7 at 3.5 eV, 2.5 at 4.2 eV, 2.8 at 5.4 eV and 4.3 at 7.4 eV.", "The mean index rises by 0.1183 from 656 to 486 nm, for an Abbe number of 10.3, which doesn't count, since the crystal absorbs at or near those wavelengths.", "Sunlight (AM1.5G) offers 6.4 mA/cm² above the band gap of 2.48 eV, of which a film 500 nm thick on a mirror, with no reflection at its front, absorbs 3.4. With only the radiative loss of a perfect absorber with that gap, a film's efficiency would be 6.7%.", "In a magnet one shift for all transitions is crude, and those within an ion's own shell, which colour many such crystals, are missing. With Pa and Pu, spin–orbit coupling could lower the edge by anything from almost nothing to about 1.2 eV, and no value from this spectrum is corrected for that. If p, d or f levels of Pa and Pu form a band edge, spin–orbit coupling mixes them, which can brighten a weak or forbidden transition, though not one that parity forbids, and can shrink the spread between polarisations. r²SCAN misplaces the f levels of Pa and Pu, so the transitions from or to them are unreliable.", "The remaining notes are on the crystal's structure and ground state.", "The ground state's moments on plutonium are the spins alone, without the orbital moments that spin–orbit coupling brings. The real moments on plutonium, and their order, may be quite different, or they may vanish.", "The magnetic order is undecided, since the lowest states are too close to rank with confidence."]}, "run_times": {"this_property": ["HSE06 single point with band energies, 2 runs (12 atoms, 45 k-points, bands at 7 k-points, spin-polarised): 3.5 to 3.6 min each on 16 vCPUs (Intel Xeon).", "PBEsol+U single point, 2 runs (12 atoms, 16 k-points, spin-polarised): 35 to 36 s each on 4 vCPUs (Intel Xeon).", "PBEsol+U search for the lowest filling of the orbitals (12 atoms, 16 k-points, spin-polarised, light settings): 61 s on 4 vCPUs (Intel Xeon).", "r²SCAN single point with independent-particle optics, 2 runs (12 atoms, 256 k-points, spin-polarised): 54 s (1 k-point for the optics, 51 empty bands) and 3.4 min (72 empty bands, k·p interpolation between the k-points) on 16 vCPUs (Intel Xeon).", "Together these used 3.2 vCPU-hours."]}}